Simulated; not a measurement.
{"series": "A free film of monoclinic (P2₁/c) Hf0.5Zr0.5O2 with (-101) faces, 8 layers of cations thick, at its crystal's own lattice, with n × (HCl taken up) on each face of the cell", "what_changes": "the number n", "about": "These values are gathered from the members' own records, and the series may have further members that aren't given here. A pair of members is compared in the methods that have both. The methods disagree on it if two put it in opposite orders, each by more than any stated margin, and it's otherwise too close to tell if one is within that margin. Signs are counted likewise. A percentage is null where the mean size is within the margin. Agreement between methods doesn't show that they're right.", "quantities": [{"quantity": "the mean surface energy of its two faces, against free HCl at 0 K, in J/m²", "methods_and_checks": ["Single points, in VASP unless another code is named, on r²SCAN+rVV10 structures that the learned potential PET-MAD searched, at 0 K with static nuclei. One-shot HSE06 is HSE06's energy and levels on r²SCAN+rVV10's orbitals, without self-consistency. It hasn't been checked against measurements. A search with twice the effort, from another seed, found a lower form, by over 0.02 J/m², in 3 of 34 films with an ending or moved ions that keep their phase. The largest gain was 0.09 J/m², or 8% of their mean surface energy. The records give the forms so found, but a film with no such start may have missed as much."], "members": [{"member": "n = 1", "note": "The bare film that its change counts from lies on another cut of the crystal, so that change includes rearranging the film from one cut to the other.", "r²SCAN+rVV10": 0.67, "r²SCAN": 0.483, "PBEsol": 0.462, "LDA": 0.585, "one-shot HSE06": 0.379}, {"member": "n = 3", "r²SCAN+rVV10": -0.258, "r²SCAN": -0.224, "PBEsol": -0.315, "LDA": -0.608, "one-shot HSE06": -0.154}], "agreement": {"margin": 0.02, "all methods": {"on_each_member's_sign": {"agree": 2, "disagree": 0}, "on_each_pair's_order": {"agree": 1, "disagree": 0}}, "r²SCAN against r²SCAN+rVV10": {"on_each_member's_sign": {"agree": 2, "disagree": 0}, "on_each_pair's_order": {"agree": 1, "disagree": 0}, "mean_difference": -0.0765, "mean_absolute_difference_as_percent_of_the_mean_size": 23.8, "mean_absolute_difference_in_changes_between_members_as_percent_of_their_mean_size": 23.8}, "PBEsol against r²SCAN+rVV10": {"on_each_member's_sign": {"agree": 2, "disagree": 0}, "on_each_pair's_order": {"agree": 1, "disagree": 0}, "mean_difference": -0.133, "mean_absolute_difference_as_percent_of_the_mean_size": 28.6, "mean_absolute_difference_in_changes_between_members_as_percent_of_their_mean_size": 16.3}, "LDA against r²SCAN+rVV10": {"on_each_member's_sign": {"agree": 2, "disagree": 0}, "on_each_pair's_order": {"agree": 1, "disagree": 0}, "mean_difference": -0.218, "mean_absolute_difference_as_percent_of_the_mean_size": 46.9, "mean_absolute_difference_in_changes_between_members_as_percent_of_their_mean_size": 28.6}, "one-shot HSE06 against r²SCAN+rVV10": {"on_each_member's_sign": {"agree": 2, "disagree": 0}, "on_each_pair's_order": {"agree": 1, "disagree": 0}, "mean_difference": -0.0935, "mean_absolute_difference_as_percent_of_the_mean_size": 42.6, "mean_absolute_difference_in_changes_between_members_as_percent_of_their_mean_size": 42.6}}}, {"quantity": "the film's energy over the compound's usual crystal, against free HCl at 0 K, in meV per cation", "methods_and_checks": ["Single points, in VASP unless another code is named, on r²SCAN+rVV10 structures that the learned potential PET-MAD searched, at 0 K with static nuclei. One-shot HSE06 is HSE06's energy and levels on r²SCAN+rVV10's orbitals, without self-consistency. It hasn't been checked against measurements. A search with twice the effort, from another seed, found a lower form, by over 0.02 J/m², in 3 of 34 films with an ending or moved ions that keep their phase. The largest gain was 0.09 J/m², or 8% of their mean surface energy. The records give the forms so found, but a film with no such start may have missed as much."], "members": [{"member": "n = 1", "note": "The bare film that its change counts from lies on another cut of the crystal, so that change includes rearranging the film from one cut to the other.", "r²SCAN+rVV10": 183.2, "r²SCAN": 132.0, "PBEsol": 126.2, "LDA": 159.8, "one-shot HSE06": 103.6}, {"member": "n = 3", "r²SCAN+rVV10": -70.4, "r²SCAN": -61.3, "PBEsol": -86.1, "LDA": -166.3, "one-shot HSE06": -42.1}], "agreement": {"margin": 3.0, "all methods": {"on_each_member's_sign": {"agree": 2, "disagree": 0}, "on_each_pair's_order": {"agree": 1, "disagree": 0}}, "r²SCAN against r²SCAN+rVV10": {"on_each_member's_sign": {"agree": 2, "disagree": 0}, "on_each_pair's_order": {"agree": 1, "disagree": 0}, "mean_difference": -21.0, "mean_absolute_difference_as_percent_of_the_mean_size": 23.8, "mean_absolute_difference_in_changes_between_members_as_percent_of_their_mean_size": 23.8}, "PBEsol against r²SCAN+rVV10": {"on_each_member's_sign": {"agree": 2, "disagree": 0}, "on_each_pair's_order": {"agree": 1, "disagree": 0}, "mean_difference": -36.3, "mean_absolute_difference_as_percent_of_the_mean_size": 28.7, "mean_absolute_difference_in_changes_between_members_as_percent_of_their_mean_size": 16.3}, "LDA against r²SCAN+rVV10": {"on_each_member's_sign": {"agree": 2, "disagree": 0}, "on_each_pair's_order": {"agree": 1, "disagree": 0}, "mean_difference": -59.6, "mean_absolute_difference_as_percent_of_the_mean_size": 47.0, "mean_absolute_difference_in_changes_between_members_as_percent_of_their_mean_size": 28.6}, "one-shot HSE06 against r²SCAN+rVV10": {"on_each_member's_sign": {"agree": 2, "disagree": 0}, "on_each_pair's_order": {"agree": 1, "disagree": 0}, "mean_difference": -25.6, "mean_absolute_difference_as_percent_of_the_mean_size": 42.5, "mean_absolute_difference_in_changes_between_members_as_percent_of_their_mean_size": 42.5}}}, {"quantity": "the film's gap, in eV", "methods_and_checks": ["Single points, in VASP unless another code is named, on r²SCAN+rVV10 structures that the learned potential PET-MAD searched, at 0 K with static nuclei. One-shot HSE06 is HSE06's energy and levels on r²SCAN+rVV10's orbitals, without self-consistency. The crystals' ionisation energies in HSE06, one-shot or self-consistent, against 9 from photoemission on oxides and GaN: 7% off on average (our mark is 10%), and 3 are too large in size; the changes between them are 71% off (mark 50%), and 24 of 27 go the right way. This missed our marks. A search with twice the effort, from another seed, found a lower form, by over 0.02 J/m², in 3 of 34 films with an ending or moved ions that keep their phase. The largest gain was 0.09 J/m², or 8% of their mean surface energy. The records give the forms so found, but a film with no such start may have missed as much. With hydrogen on the faces, the levels depend on which of several nearly tied arrangements is lowest. In 33 of our first 94 watered films with several forms, those within 0.1 eV of each other differed by over 0.5 eV in the vacuum's step, and by up to 1.9 eV, or 30% of an ionisation energy. One-shot gaps are wider than self-consistent ones by 10% in TiO2, 32% in CeO2, and within 5% of them in our other compounds that had both."], "members": [{"member": "n = 1", "note": "The bare film that its change counts from lies on another cut of the crystal, so that change includes rearranging the film from one cut to the other.", "r²SCAN+rVV10": 4.23, "one-shot HSE06": 5.39}, {"member": "n = 3", "r²SCAN+rVV10": 3.72, "one-shot HSE06": 4.84}], "agreement": {"margin": 0.05, "one-shot HSE06 against r²SCAN+rVV10": {"on_each_member's_sign": {"agree": 2, "disagree": 0}, "on_each_pair's_order": {"agree": 1, "disagree": 0}, "mean_difference": 1.14, "mean_absolute_difference_as_percent_of_the_mean_size": 28.7, "mean_absolute_difference_in_changes_between_members_as_percent_of_their_mean_size": 7.8}}}, {"quantity": "the crystal's ionisation energy through the film's faces, as their mean, in eV", "methods_and_checks": ["Single points, in VASP unless another code is named, on r²SCAN+rVV10 structures that the learned potential PET-MAD searched, at 0 K with static nuclei. One-shot HSE06 is HSE06's energy and levels on r²SCAN+rVV10's orbitals, without self-consistency. The crystals' ionisation energies in HSE06, one-shot or self-consistent, against 9 from photoemission on oxides and GaN: 7% off on average (our mark is 10%), and 3 are too large in size; the changes between them are 71% off (mark 50%), and 24 of 27 go the right way. This missed our marks. A search with twice the effort, from another seed, found a lower form, by over 0.02 J/m², in 3 of 34 films with an ending or moved ions that keep their phase. The largest gain was 0.09 J/m², or 8% of their mean surface energy. The records give the forms so found, but a film with no such start may have missed as much. With hydrogen on the faces, the levels depend on which of several nearly tied arrangements is lowest. In 33 of our first 94 watered films with several forms, those within 0.1 eV of each other differed by over 0.5 eV in the vacuum's step, and by up to 1.9 eV, or 30% of an ionisation energy. One-shot gaps are wider than self-consistent ones by 10% in TiO2, 32% in CeO2, and within 5% of them in our other compounds that had both."], "members": [{"member": "n = 1", "note": "The bare film that its change counts from lies on another cut of the crystal, so that change includes rearranging the film from one cut to the other.", "r²SCAN+rVV10": 8.16, "one-shot HSE06": 8.9}, {"member": "n = 3", "r²SCAN+rVV10": 8.44, "one-shot HSE06": 9.18}], "agreement": {"margin": 0.05, "one-shot HSE06 against r²SCAN+rVV10": {"on_each_member's_sign": {"agree": 2, "disagree": 0}, "on_each_pair's_order": {"agree": 1, "disagree": 0}, "mean_difference": 0.74, "mean_absolute_difference_as_percent_of_the_mean_size": 8.9, "mean_absolute_difference_in_changes_between_members_as_percent_of_their_mean_size": 0.0}}}, {"quantity": "the energy of the change from the bare film, against free HCl at 0 K, in eV for each (HCl taken up)", "methods_and_checks": ["Single points, in VASP unless another code is named, on r²SCAN+rVV10 structures that the learned potential PET-MAD searched, at 0 K with static nuclei. One-shot HSE06 is HSE06's energy and levels on r²SCAN+rVV10's orbitals, without self-consistency. It hasn't been checked against measurements. A search with twice the effort, from another seed, found a lower form, by over 0.02 J/m², in 3 of 34 films with an ending or moved ions that keep their phase. The largest gain was 0.09 J/m², or 8% of their mean surface energy. The records give the forms so found, but a film with no such start may have missed as much."], "members": [{"member": "n = 1", "note": "The bare film that its change counts from lies on another cut of the crystal, so that change includes rearranging the film from one cut to the other.", "r²SCAN+rVV10": -2.309, "r²SCAN": -2.285, "PBEsol": -2.058, "LDA": -2.172, "one-shot HSE06": -2.263}, {"member": "n = 3", "r²SCAN+rVV10": -1.446, "r²SCAN": -1.277, "PBEsol": -1.252, "LDA": -1.594, "one-shot HSE06": -1.143}], "agreement": {"margin": 0.03, "all methods": {"on_each_member's_sign": {"agree": 2, "disagree": 0}, "on_each_pair's_order": {"agree": 1, "disagree": 0}}, "r²SCAN against r²SCAN+rVV10": {"on_each_member's_sign": {"agree": 2, "disagree": 0}, "on_each_pair's_order": {"agree": 1, "disagree": 0}, "mean_difference": 0.0965, "mean_absolute_difference_as_percent_of_the_mean_size": 5.1, "mean_absolute_difference_in_changes_between_members_as_percent_of_their_mean_size": 16.8}, "PBEsol against r²SCAN+rVV10": {"on_each_member's_sign": {"agree": 2, "disagree": 0}, "on_each_pair's_order": {"agree": 1, "disagree": 0}, "mean_difference": 0.223, "mean_absolute_difference_as_percent_of_the_mean_size": 11.9, "mean_absolute_difference_in_changes_between_members_as_percent_of_their_mean_size": 6.6}, "LDA against r²SCAN+rVV10": {"on_each_member's_sign": {"agree": 2, "disagree": 0}, "on_each_pair's_order": {"agree": 1, "disagree": 0}, "mean_difference": -0.0055, "mean_absolute_difference_as_percent_of_the_mean_size": 7.6, "mean_absolute_difference_in_changes_between_members_as_percent_of_their_mean_size": 33.0}, "one-shot HSE06 against r²SCAN+rVV10": {"on_each_member's_sign": {"agree": 2, "disagree": 0}, "on_each_pair's_order": {"agree": 1, "disagree": 0}, "mean_difference": 0.175, "mean_absolute_difference_as_percent_of_the_mean_size": 9.3, "mean_absolute_difference_in_changes_between_members_as_percent_of_their_mean_size": 29.8}}}, {"quantity": "the mean surface stress, in N/m", "methods_and_checks": ["Single points, in VASP unless another code is named, on r²SCAN+rVV10 structures that the learned potential PET-MAD searched, at 0 K with static nuclei. One-shot HSE06 is HSE06's energy and levels on r²SCAN+rVV10's orbitals, without self-consistency. It hasn't been checked against measurements. A search with twice the effort, from another seed, found a lower form, by over 0.02 J/m², in 3 of 34 films with an ending or moved ions that keep their phase. The largest gain was 0.09 J/m², or 8% of their mean surface energy. The records give the forms so found, but a film with no such start may have missed as much."], "members": [{"member": "n = 1", "note": "The bare film that its change counts from lies on another cut of the crystal, so that change includes rearranging the film from one cut to the other.", "r²SCAN+rVV10": 1.62}, {"member": "n = 3", "r²SCAN+rVV10": -1.63}]}]}